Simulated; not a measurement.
{"formula": "MoPt7", "space_group": "I4/mmm", "property": "relaxed structure and formation energy", "method": {"name": "r²SCAN", "program": "dft", "known_error": "On alloys and other crystals with few anions or none in our tests, it missed measured formation enthalpies by 0.05 eV per atom and volumes by 1.5% on average. Its competing phases and elements may have used any of our builds. Put on one zero, their energies agreed within 0.13 meV per atom in nine of ten, but about one magnetic run in fifty ended in another state."}, "notes": ["A learned potential took the relaxation's first steps, and DFT finished it. No distortion of lower symmetry was looked for, except any that an order of spins or orbitals brings, so the crystal may be unstable against one.", "The values with spin–orbit coupling rest on a further run, with no atom moved and the spins started along c. All the others leave it out.", "The hull is built from a list of measured and predicted phases of these elements, in the same method. Most of those were relaxed by a learned potential and then loosely by DFT, which in a few left the potential's cell as it was.", "In our tests the cohesive energies of 22 transition metals missed by 0.4 eV per atom on average, and a compound carries its elements' errors in proportion.", "The states at the Fermi level are averaged over about 0.1 eV.", "A label such as Pt1 counts that element's sites, in the structure's order.", "The formation energy is relative to bcc Mo and fcc Pt.", "Our list of phases has no other structure of this formula, so none was compared.", "r²SCAN can give a metal moments that are too large, or that the real one lacks, and can choose the wrong order."], "structure": {"cell": {"a": 3.94, "c": 15.748}, "sites": [["Mo", "2a", 0, 0, 0], ["Pt", "2b", 0, 0, 0.5], ["Pt", "4e", 0, 0, 0.2527], ["Pt", "8g", 0, 0.5, 0.1206]], "relaxed_in": "r²SCAN", "before_relaxation": {"source": "a calculated one from the Alexandria database", "space_group": "I4/mmm", "cell": {"a": 3.974, "c": 15.85}, "sites": [["Mo", "2a", 0, 0, 0], ["Pt", "2b", 0, 0, 0.5], ["Pt", "4e", 0, 0, 0.2526], ["Pt", "8g", 0, 0.5, 0.1206]]}}, "values": {"formation_energy_eV_per_atom": -0.158, "energy_above_hull_meV_per_atom": 49, "cohesive_energy_eV_per_atom": 5.83, "band_gap_eV": 0.0, "states_at_fermi_level_per_eV_per_atom": 1.17, "unenhanced_sommerfeld_coefficient_mJ_per_K2_per_mol_of_atoms": 2.76, "density_g_per_cm3": 19.85, "volume_Å3_per_atom": 15.28, "magnetic_order": "ferromagnetic", "kind_of_order_is_decided_in_this_method": true, "net_moment_μB_per_formula_unit": 0.92, "formation_energy_with_spin_orbit_eV_per_atom": -0.151, "band_gap_with_spin_orbit_eV": 0.0, "states_at_fermi_level_with_spin_orbit_per_eV_per_atom": 1.16, "dimensions_of_bonding": 3, "is_polar": false, "nearest_neighbours_Å": {"Mo–Pt": 2.74, "Pt–Pt": 2.74}, "neighbours": {"Mo": "12 Pt (8 at 2.74 and 4 at 2.79 Å) [cuboctahedron]", "Pt1": "8 Pt at 2.74 Å and 4 Mo at 2.79 Å [cuboctahedron]", "Pt2": "12 Pt (4 at 2.79, 4 at 2.80 and 4 at 2.86 Å) [cuboctahedron]", "Pt3": "2 Mo at 2.74 Å and 10 Pt at 2.74 to 2.86 Å [cuboctahedron]"}, "shortest_distances_of_other_pairs_Å": {"Mo–Mo": 3.94}, "lowest_mixture_of_other_formulas": [{"formula": "MoPt8", "space_group": "I4/mmm", "share_of_atoms": 0.844, "formation_energy_eV_per_atom": -0.194, "structure_is_from": "Alexandria"}, {"formula": "MoPt4", "space_group": "I4/m", "share_of_atoms": 0.156, "formation_energy_eV_per_atom": -0.279, "structure_is_by_analogy": true}], "energy_above_that_mixture_meV_per_atom": 49}, "notes_on_the_results": {"notes": ["The relaxed crystal is itself among the listed phases, one from Alexandria.", "Spin–orbit coupling takes its largest spin moment from 0.66 to 0.45 μB."]}, "run_times": {"relaxation_and_ground_state": ["The learned potential PET-MAD, first guess at the structure, which DFT may not use (8 atoms): 11 s on 4 vCPUs (AMD EPYC).", "r²SCAN single point, 7 runs: from 4 s (8 atoms, 243 k-points, light settings) to 4.5 min (16 atoms, 400 k-points, spin-polarised) on 4 vCPUs, summing to 6.3 min.", "r²SCAN single point, 3 runs (spin-polarised, light settings): from 6 s (8 atoms, 400 k-points) to 5.2 min (32 atoms, 144 k-points) on 16 vCPUs, summing to 5.7 min.", "r²SCAN single point (8 atoms, 576 k-points, spin-polarised, light settings): 3 s on one H100 GPU.", "r²SCAN relaxation (8 atoms, 400 k-points, spin-polarised, 5 steps): 20 s on 4 vCPUs (AMD EPYC 9R45).", "r²SCAN single point (16 atoms, 288 k-points, spin-polarised, light settings): 46 s on 16 vCPUs (AMD EPYC).", "r²SCAN single point with band energies (8 atoms, 800 k-points, bands at 172 k-points, spin-polarised): 93 s on 4 vCPUs (Intel Xeon Platinum 8375C).", "r²SCAN single point with density of states (8 atoms, 144 k-points, 1,152-point k-mesh for the density of states, spin-polarised): 28 s on 4 vCPUs (Intel Xeon 6975P-C).", "r²SCAN+SOC single point with density of states (8 atoms, 144 k-points, 1,152-point k-mesh for the density of states): 84 s on 4 vCPUs (Intel Xeon 6975P-C).", "Together these used 2.4 vCPU-hours and 3 s of an H100."]}}